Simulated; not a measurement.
{"formula": "Ti2CS", "space_group": "P6_3/mmc", "property": "phonon-limited electrical resistivity", "method": {"name": "An attempt at harmonic phonons and their coupling to the electrons by linear response in r²SCAN, without spin–orbit coupling, and then at the Boltzmann equation, whose result our own script scales to the converged plasma energy", "program": "dft"}, "notes": ["The DFT code relaxed the crystal again in r²SCAN, where its volume is the same. Linear response gave its harmonic phonons and their coupling to the electrons, on a mesh that stands for a supercell 11 Å wide. The electrons' smearing of 0.4 eV, with which the phonons were calculated, can hide a weak charge-density wave. For the sums over the Fermi surface, the phonons and their coupling were interpolated onto a much denser mesh."], "caution": "Some of these results are doubtful; see the notes after them.", "structure": {"cell": {"a": 3.203, "c": 11.222}, "sites": [["Ti", "4f", "1/3", "2/3", 0.599], ["C", "2a", 0, 0, 0], ["S", "2c", "1/3", "2/3", 0.25]], "relaxed_in": "r²SCAN", "starting_structure": "a measured one from the Crystallography Open Database"}, "values": {"resistivity_300K_microohm_cm": null}, "ground_state": {"method": "r²SCAN", "program": "dft", "energy_above_hull_meV_per_atom": 0, "magnetic_order": "none"}, "notes_on_the_results": {"notes": ["No value is given. Its Fermi surface has features that are too fine for the mesh. There were 2 runs, in which the phonons' mesh, the k-points and the Fermi surface's mesh stood for supercells of the following widths. At 11, 34 and 90 Å, the Fermi surface wasn't well resolved, and λ was 0.11. At 11, 34 and 135 Å, the Fermi surface wasn't well resolved, and λ was 0.12. No larger mesh was tried, by our limits on a calculation's memory and time.", "The run's numbers follow all the same. They may be far off.", "By the Boltzmann equation, phonons give a perfect crystal 17.6 μΩ cm at 300 K, as the inverse of its mean conductivity. It is 16.1 in the plane of a and b, and 21.6 along c.", "Carriers, in r²SCAN: a plasma energy of 2.72 eV, 0.22 states per eV per atom at the Fermi level, and a root mean square speed of 0.40 × 10⁶ m/s. The plasma energy is a root mean square over directions. It is 2.85 in the plane of a and b, and 2.43 along c. The density of states is averaged over much less than 0.1 eV, and a mean over that range differs from it.", "Scattering: λ = 0.12, and λ_tr = 0.13 with each collision counted by how much it turns the current. Half of λ_tr comes from phonons under 38.1 meV. The lifetime, by Drude's formula, is 37.5 fs.", "In μΩ cm, the resistivity is 1207 λ_tr over the square of the plasma energy in eV, times 0.79 for how fully 300 K excites the phonons, and times 1.04 for the rest: the current favours the states that scatter least, and the bands change within kT of the Fermi level. With only the temperature and the phonons' excitation changed, as in Ziman's formula, it rises by 0.476% per K at 300 K, and falls to 0.82 μΩ cm at 77 K, where that formula errs high. Half of the resistivity at 77 K comes from phonons under 29.7 meV.", "The mean free path, weighted by the current, is 18.1 nm. A square wire 8 nm wide along a, the best of three directions at right angles, would have 43.1 μΩ cm, if its walls scatter every electron diffusely. Wires in other directions may differ: in our two tests on cubic metals, they gave up to 7% more in NiAl, and about twice as much in ReO₃.", "By Drude's formula, the resistivity is scaled from the plasma energy on the Fermi surface's mesh to the converged one. The mean free path isn't scaled, and its change with the mesh isn't given. With an eighth of the points on the mesh for the Fermi surface, the resistivity comes out 1% higher, and the wire's differs by 3%. The density of states on the mesh for the Fermi surface is 12% below the converged one, so λ is probably about as much too low. The figure that is given for the states at the Fermi level is the converged one, and not the mesh's. These numbers are from the run at 11, 34 and 135 Å. At q = (0, 0, 0.5) and q = (0.5, 0, 0.5) in the reciprocal axes of the cell that is given, where a distortion would double the primitive cell, the phonons are merely interpolated, so an instability there could be missed."], "on_the_method": {"known_error": "In our tests it gave 0.35 to 1.6 times the measured resistivities of 37 compounds, and typically 0.85 times. Those runs had passed the checks that this one failed."}}, "run_times": {"this_property": ["r²SCAN single point, 2 runs (8 atoms): 5 s (98 k-points) and 10 s (1,125 k-points) on 4 vCPUs (AMD EPYC).", "r²SCAN relaxation (8 atoms, 576 k-points, 4 steps): 13 s on 4 vCPUs (AMD EPYC).", "r²SCAN DFPT electron–phonon coupling with its ground state, Boltzmann resistivity and Eliashberg equations, 2 runs (8 atoms, 432 k-points, 16-point q-mesh): 19 min (8,192-point fine k- and q-mesh) and 23 min (27,648-point fine k- and q-mesh) on 60 vCPUs (Intel Xeon).", "Together these used 42 vCPU-hours."]}}